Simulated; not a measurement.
{"formula": "HfTiFeRu", "space_group": "P4mm", "property": "Bader charges", "method": {"name": "r²SCAN, with Bader's analysis of the density", "program": "our DFT code", "known_error": "In our tests on over 100 crystals, our DFT code's and VASP's mean charges of an element differed by 0.01 e in the median, and by about 0.3 e at most, in perchlorates, where our DFT code's match a calculation with all the electrons."}, "notes": ["A Bader charge is not an oxidation state: in a salt it's usually smaller, and in an alloy it also counts how the atoms share the space.", "Our own script averages the atoms' charges, and gives any maximum of the density on a bond between two like atoms of a non-metal or metalloid to those atoms.", "Electrons between the atoms, as in an electride, count as an atom's unless the density has a maximum there.", "The values leave out spin–orbit coupling.", "The remaining notes are on the crystal's structure and ground state.", "r²SCAN puts the magnetic metals Cr, Fe and Co too low in energy beside many of their compounds, so one that has been made can seem unstable, most of all where that element is among its competing phases.", "r²SCAN can give a metal moments that are too large, or that the real one lacks, and can choose the wrong order."], "structure": {"cell": {"a": 3.116, "c": 6.181}, "sites": [["Hf", "1a", 0, 0, 0], ["Ti", "1a", 0, 0, 0.4864], ["Fe", "1b", 0.5, 0.5, 0.2544], ["Ru", "1b", 0.5, 0.5, 0.7304]], "relaxed_in": "r²SCAN", "starting_structure": "a calculated one from the Alexandria database"}, "values": {"mean_charges_e": {"Hf": 1.38, "Ti": 1.36, "Fe": -1.18, "Ru": -1.55}, "mean_basin_volumes_Å3": {"Hf": 13.2, "Ti": 9.8, "Fe": 16.7, "Ru": 20.3}}, "ground_state": {"method": "r²SCAN", "program": "our DFT code", "energy_above_hull_meV_per_atom": 67, "magnetic_order": "antiferromagnetic"}, "run_times": {"this_property": ["Our DFT code, r²SCAN single point with Bader charges, 2 runs (8 atoms, 1,800 k-points, spin-polarised): 78 s to 3.0 min each on 16 vCPUs (AMD EPYC)."]}}